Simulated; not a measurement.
{"formula": "KHgPd2F8", "space_group": "P-1", "property": "magnetic ground state among collinear orders", "method": {"name": "r²SCAN", "program": "dft", "known_error": "On oxides and halides that come out as metals without a U in our tests, it told rightly whether a magnet has a net moment or is an antiferromagnet in 25 of 44, and gave moments to 32 of 38 that have no magnetic order. Its competing phases and elements may have used any of our builds. Put on one zero, their energies agreed within 0.13 meV per atom in nine of ten, but about one magnetic run in fifty ended in another state."}, "notes": ["The moments are spins alone, and a site's is that within a sphere whose radius is about 0.4 of its atom's shortest bond.", "A label such as F3 counts that element's sites, in the structure's order.", "The values with spin–orbit coupling rest on a further run, with no atom moved and the spins started along c. All the others leave it out.", "Without a U, r²SCAN can turn an insulating oxide or halide with moments into a metal.", "r²SCAN can give a metal moments that are too large, or that the real one lacks, and can choose the wrong order."], "caution": "Some of these results are doubtful; see the notes after them.", "values": {"magnetic_order": "ferromagnetic", "kind_of_order_is_decided_in_this_method": false, "net_moment_μB_per_formula_unit": 1.0, "magnetisation_T": 0.063, "site_moments_μB": {"Pd": 0.3, "F3": 0.05}, "spin_polarisation_at_fermi_level_percent": -100, "whole_band_gap_of_the_insulating_spin_eV": 2.09, "with_spin_orbit": {"sizes_of_spin_moments_μB": {"Pd": 0.29}, "net_spin_moment_μB_per_formula_unit": 0.96}, "without_it_on_the_same_k_points": {"sizes_of_spin_moments_μB": {"Pd": 0.3}, "net_spin_moment_μB_per_formula_unit": 1.0}, "list_of_orders": [{"order": "parallel spins", "energy_meV_per_magnetic_atom": 0}, {"order": "spins opposed in none of the Pd–Pd pairs at 3.70 Å, half at 4.29 Å, half at 5.33 Å and none at 6.30 Å", "energy_meV_per_magnetic_atom": 0.1}, {"order": "spins opposed in none of the Pd–Pd pairs at 3.70 Å, all at 4.29 Å, none at 5.33 Å and all at 6.30 Å", "energy_meV_per_magnetic_atom": 0.2}, {"order": "spins opposed in none of the Pd–Pd pairs at 3.70 Å, none at 4.29 Å, all at 5.33 Å and all at 6.30 Å", "energy_meV_per_magnetic_atom": 0.2}, {"order": "spins opposed in all of the Pd–Pd pairs at 3.70 Å, all at 4.29 Å, all at 5.33 Å and none at 6.30 Å", "energy_meV_per_magnetic_atom": 21}]}, "structure": {"cell": {"a": 4.289, "b": 5.333, "c": 8.186, "alpha": 83.5, "beta": 88.41, "gamma": 80.96}, "sites": [["K", "1a", 0, 0, 0], ["Hg", "1b", 0, 0, 0.5], ["Pd", "2i", 0.4933, 0.5025, 0.2738], ["F", "2i", 0.0959, 0.7366, 0.2993], ["F", "2i", 0.1107, 0.7336, 0.7458], ["F", "2i", 0.423, 0.275, 0.4754], ["F", "2i", 0.4352, 0.2859, 0.9256]], "relaxed_in": "r²SCAN", "starting_structure": "a calculated one from the Alexandria database"}, "ground_state": {"method": "r²SCAN", "program": "dft", "energy_above_hull_meV_per_atom": 72}, "notes_on_the_results": {"notes": ["By their coarse meshes of k-points, the list's energies can be several meV off.", "The polarisation is averaged over about 0.1 eV, and is negative since it favours the minority spin.", "The magnetic order is undecided, since the lowest states are too close to rank with confidence. One of them has opposed spins and no net moment, and the values are for another.", "This is the lowest state found from 20 collinear starts. The list's distances and energies, per Pd, are from rougher runs with fewer k-points, on the structure relaxed from parallel spins. With the full k-points, and relaxed only where that promised a gain, the best other state of short period (spins opposed in none of the pairs at 3.70 Å, all at 4.29 Å, none at 5.33 Å and all at 6.30 Å) lies 0.3 meV per Pd higher. An order that turns over less often, as with two layers up and two down, or unevenly, as with one spin in four, lies closer to parallel spins, at +0.2 meV per Pd with the full k-points, but isn't counted as the best other state. The list leaves out further states, from +0.2 up.", "It is a half-metal, with its gap in the majority spin."]}}